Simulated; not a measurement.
{"formula": "YScO3", "space_group": "Ibca", "property": "Seebeck coefficient against doping and temperature", "of": {"carriers": "electrons"}, "method": {"name": "Boltzmann equation at a constant relaxation time, on r²SCAN's bands with spin–orbit coupling", "program": "The DFT code and BoltzTraP2 26.3.1"}, "notes": ["BoltzTraP2 interpolated the bands from 66 k-points that symmetry leaves distinct, and misses further points near the edges by about 2 meV.", "Each mass is that of one parabolic band with as many electrons and the same conductivity or Seebeck coefficient.", "The values without an axis are for grains of all orientations side by side.", "While one sign of carrier conducts, the coefficient depends on how the relaxation time changes with energy, and not on its length. The second set of values has scattering in proportion to the density of states, which in doped crystals missed measurements by more, nearly always falling short, and sometimes had the wrong sign.", "The highest power factor is sought among the dopings of 10¹⁷ to 10²¹ per cm³ that give the coefficient the carriers' own sign, and leave the Fermi level within 0.5 eV of the gap.", "Doping only moves the Fermi level in the static crystal's bands, which is crude at 10²¹ per cm³. Phonon drag and polarons are left out, and whether the crystal can be so doped or so heated isn't calculated.", "The remaining notes are on the crystal's structure and ground state.", "The gap in r²SCAN is typically 20 to 30% too narrow, by our tests."], "caution": "Some of these results are doubtful; see the notes after them.", "structure": {"cell": {"a": 10.187, "b": 10.213, "c": 10.293}, "sites": [["Y", "8d", 0.25, 0.0322, 0], ["Y", "8e", 0, 0.25, 0.0361], ["Sc", "8b", 0.25, 0.25, 0.25], ["Sc", "8c", 0.4626, 0, 0.25], ["O", "16f", 0.1098, 0.1505, 0.8744], ["O", "16f", 0.1163, 0.1082, 0.1616], ["O", "16f", 0.1577, 0.1224, 0.6182]], "relaxed_in": "r²SCAN", "starting_structure": "an ordered model of a disordered alloy, made by putting other elements into a structure from the Materials Project or the Crystallography Open Database and relaxing it with the learned potential PET-OMat"}, "values": {"net_doping_per_cm3": [1e+18, 1e+19, 1e+20, 1e+21], "seebeck_coefficient_microvolt_per_K": {"300 K": [-474, -280, -113, -40], "600 K": [-581, -384, -201, -80], "900 K": [-664, -467, -276, -123]}, "seebeck_coefficient_with_scattering_by_density_of_states_microvolt_per_K": {"300 K": [-417, -224, -65, 40], "600 K": [-509, -312, -127, 18], "900 K": [-582, -385, -192, -24]}, "seebeck_coefficient_by_axis_microvolt_per_K": {"a": {"300 K": [-474, -280, -113, -35], "600 K": [-579, -382, -199, -76], "900 K": [-663, -465, -274, -122]}, "b": {"300 K": [-475, -280, -115, -47], "600 K": [-586, -390, -207, -87], "900 K": [-671, -473, -283, -128]}, "c": {"300 K": [-474, -279, -111, -35], "600 K": [-577, -380, -196, -73], "900 K": [-659, -461, -270, -117]}}, "conductivity_over_relaxation_time_1e18_per_ohm_m_s": {"300 K": [0.03, 0.29, 2.7, 15], "600 K": [0.023, 0.23, 2.1, 11], "900 K": [0.014, 0.14, 1.3, 8.4]}, "conductivity_over_relaxation_time_by_axis_1e18_per_ohm_m_s": {"a": {"300 K": [0.03, 0.29, 2.6, 14], "600 K": [0.023, 0.23, 2.1, 11], "900 K": [0.014, 0.14, 1.3, 8.1]}, "b": {"300 K": [0.031, 0.31, 2.8, 18], "600 K": [0.025, 0.25, 2.3, 13], "900 K": [0.016, 0.16, 1.5, 9.7]}, "c": {"300 K": [0.028, 0.28, 2.5, 13], "600 K": [0.022, 0.22, 2.0, 10], "900 K": [0.013, 0.13, 1.2, 7.3]}}, "fermi_level_above_the_conduction_band_bottom_eV": {"300 K": [-0.08, -0.02, 0.08, 0.27], "600 K": [-0.22, -0.1, 0.03, 0.22], "900 K": [-0.42, -0.24, -0.05, 0.16]}, "conductivity_mass_in_electron_masses": {"300 K": [0.95, 0.96, 1.1, 1.9], "600 K": [1.2, 1.2, 1.3, 2.5], "900 K": [2.0, 2.0, 2.1, 3.4]}, "seebeck_mass_in_electron_masses": {"300 K": [0.86, 0.87, 0.9, 1.3], "600 K": [0.99, 0.99, 1.0, 1.4], "900 K": [1.3, 1.3, 1.3, 1.5]}, "highest_power_factor_over_relaxation_time_1e10_W_per_m_K2_s": {"300 K": 3.5, "600 K": 9.3, "900 K": 14}, "doping_at_that_power_factor_per_cm3": {"300 K": 7e+19, "600 K": 3e+20, "900 K": 5e+20}, "seebeck_coefficient_at_that_power_factor_microvolt_per_K": {"300 K": -136, "600 K": -140, "900 K": -165}, "gap_of_these_bands_eV": 4.53}, "ground_state": {"method": "r²SCAN", "program": "dft", "energy_above_hull_meV_per_atom": 38, "magnetic_order": "none"}, "notes_on_the_results": {"notes": ["The bands have a gap of 4.53 eV, against a gap of 4.54 eV without spin–orbit coupling.", "Within 0.3 eV of their bottom, the conduction bands have minima at Γ (one valley), at the zone-boundary point k = (0, 0, 1) (one valley, 0.22 eV higher) and at Γ (one valley, 0.29 eV higher). Here k is in the reciprocal axes of the conventional cell. Valleys with a barrier of under 15 meV between them count as one.", "The remaining notes are on the crystal's structure and ground state.", "Another structure of this formula, one from the Materials Project in space group Pnma, lies 23 meV per atom below the crystal."], "on_the_method": {"known_error": "In our only tests with gaps over 1 eV in r²SCAN, on three oxides and TiCoSb, whose gaps reach 2.2 eV, it fell short of all 14 measured coefficients, typically by a third."}}, "run_times": {"this_property": ["r²SCAN+SOC single point with band energies (40 atoms, 3×3×3 k-mesh, bands at 17 k-points): 47 s on 16 vCPUs (Intel Xeon).", "r²SCAN+SOC single point with band energies (40 atoms, 3×3×3 k-mesh, bands at 77 k-points): 6 s on one H100 GPU.", "BoltzTraP2, band interpolation and Boltzmann transport (40 atoms, 42 bands, 66 irreducible k-points): 8 s on 4 vCPUs (Intel Xeon).", "BoltzTraP2, band interpolation and search for valleys (40 atoms, 42 bands, 66 irreducible k-points): 2 s on 4 vCPUs (Intel Xeon).", "Together these used 13 vCPU-minutes and 6 s of an H100."]}}